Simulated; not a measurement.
{"formula": "Ca2VN3", "space_group": "C2/c", "property": "relaxed structure and formation energy", "method": {"name": "r²SCAN", "program": "dft", "known_error": "On compounds other than oxides and halides in our tests, it missed measured formation enthalpies by 0.06 eV per atom and volumes by 1.6% on average. Its competing phases and elements may have used any of our builds. Put on one zero, their energies agreed within 0.13 meV per atom in nine of ten, but about one magnetic run in fifty ended in another state."}, "notes": ["A learned potential took the relaxation's first steps, and DFT finished it. No distortion of lower symmetry was looked for, except any that an order of spins or orbitals brings, so the crystal may be unstable against one.", "The hull is built from a list of measured and predicted phases of these elements, in the same method. Most of those were relaxed by a learned potential and then loosely by DFT, which in a few left the potential's cell as it was.", "In our tests the cohesive energies of 22 transition metals missed by 0.4 eV per atom on average, and a compound carries its elements' errors in proportion.", "A label such as Ca1 counts that element's sites, in the structure's order.", "The formation energy is relative to fcc Ca, bcc V and N₂ molecules.", "The gap in r²SCAN is typically 20 to 30% too narrow, by our tests."], "structure": {"cell": {"a": 5.579, "b": 10.386, "c": 11.581, "beta": 92.18}, "sites": [["Ca", "8f", 0.2287, 0.1127, 0.4229], ["Ca", "8f", 0.2409, 0.2029, 0.8526], ["V", "8f", 0.2338, 0.4999, 0.8378], ["N", "4e", 0, 0.0061, 0.25], ["N", "4e", 0, 0.5879, 0.25], ["N", "8f", 0.1777, 0.3371, 0.371], ["N", "8f", 0.2163, 0.0924, 0.0381]], "relaxed_in": "r²SCAN", "before_relaxation": {"source": "a measured one from the Crystallography Open Database", "space_group": "C2/c", "cell": {"a": 5.595, "b": 10.41, "c": 11.622, "beta": 92.34}, "sites": [["Ca", "8f", 0.2296, 0.1121, 0.4224], ["Ca", "8f", 0.2369, 0.2038, 0.8511], ["V", "8f", 0.2345, 0.4999, 0.8375], ["N", "4e", 0, 0.0067, 0.25], ["N", "4e", 0, 0.5896, 0.25], ["N", "8f", 0.1836, 0.3329, 0.3698], ["N", "8f", 0.2134, 0.0937, 0.0396]]}}, "values": {"formation_energy_eV_per_atom": -1.414, "energy_above_hull_meV_per_atom": 0, "cohesive_energy_eV_per_atom": 5.28, "band_gap_eV": 1.99, "gap_is_direct": false, "least_direct_gap_eV": 2.09, "density_g_per_cm3": 3.43, "volume_Å3_per_atom": 13.97, "magnetic_order": "none", "dimensions_of_bonding": 3, "is_polar": false, "nearest_neighbours_Å": {"V–N": 1.74, "Ca–N": 2.42}, "neighbours": {"Ca1": "7 N (6 at 2.42 to 2.58 and 1 at 3.12 Å) and 2 V at 3.01 and 3.12 Å", "Ca2": "7 N (6 at 2.44 to 2.80 and 1 at 3.19 Å) and 2 V at 3.06 and 3.09 Å [2 more N at 3.57 Å]", "V": "4 N at 1.74 to 1.86 Å, 6 Ca at 3.01 to 3.25 Å and 1 V at 3.25 Å [VN₄ tetrahedron, angles 104 to 118°]", "N1": "2 V at 1.83 Å (176° apart) and 4 Ca (2 at 2.58 and 2 at 2.79 Å)", "N2": "2 V at 1.86 Å (121° apart) and 4 Ca (2 at 2.57 and 2 at 2.80 Å)", "N3 and N4": "1 V at 1.74 to 1.77 Å and 5 Ca (4 at 2.42 to 2.68 and 1 at 3.12 to 3.19 Å)"}, "shortest_distances_of_other_pairs_Å": {"Ca–Ca": 3.37}, "lowest_mixture_of_other_formulas": [{"formula": "Ca7V3N9", "space_group": "P2_1/m", "share_of_atoms": 0.905, "formation_energy_eV_per_atom": -1.331, "structure_is_from": "the Materials Project"}, {"formula": "N2", "space_group": "Pa-3", "share_of_atoms": 0.048, "formation_energy_eV_per_atom": -0.016, "structure_is_from": "the Materials Project"}, {"formula": "VN", "space_group": "P-6m2", "share_of_atoms": 0.048, "formation_energy_eV_per_atom": -1.355, "structure_is_from": "the Materials Project"}], "energy_above_that_mixture_meV_per_atom": -144}, "measured": ["Measured at an unlisted temperature: a = 5.595 Å, b = 10.410 Å, c = 11.622 Å and β = 92.34° (Zherebtsov et al., Zeitschrift für Kristallographie - New Crystal Structures 217, 469, 2002; COD 8100807). The relaxed volume is 0.9% smaller. In the measured cell, the relaxed fractional coordinates put every atom within 0.06 Å of its measured place.", "Measured: volume 14.09 Å³/atom (293 K, diffraction)."], "notes_on_the_results": {"notes": ["Through its 7 N, Ca1 shares a face with 1 Ca, edges with 8 Ca and 4 V, and corners with 7 Ca and 1 V. Through its 7 N, Ca2 shares faces with 2 Ca, edges with 7 Ca and 3 V, and corners with 5 Ca and 3 V. Through its 4 N, V shares edges with 7 Ca, and corners with 4 Ca and 2 V (V–N–V 121 to 176°).", "Another structure of this formula, one built by analogy with a form of Ba₂VN₃, in space group Cmce, lies 9 meV per atom above the crystal.", "The relaxed crystal is itself among the listed phases, one from the Materials Project, and the Materials Project or the COD lists a sample in its space group.", "No moments survive from a start with parallel spins.", "The band gap is indirect, from a point near k = (0.12, 1, 0.12) to Γ. The least direct gap lies at a point near k = (0.03, 0, −0.08). Here k is in the reciprocal axes of the conventional cell."]}, "run_times": {"relaxation_and_ground_state": ["The learned potential PET-OMat, first guess at the structure, which DFT may not use (24 atoms): 11 s on 4 vCPUs (AMD EPYC).", "r²SCAN single point (24 atoms, 30 k-points, spin-polarised): 21 s on 4 vCPUs (AMD EPYC).", "r²SCAN single point (24 atoms, 147 k-points): 11 s on 16 vCPUs (AMD EPYC).", "r²SCAN relaxation (24 atoms, 30 k-points, 6 steps): 10 s on 16 vCPUs (AMD EPYC).", "r²SCAN single point with band energies, 3 runs (24 atoms, 30 k-points): from 7 s (bands at 33 k-points) to 10 s (bands at 66 k-points) on 16 vCPUs (AMD EPYC), summing to 26 s.", "Together these used 15 vCPU-minutes."]}}